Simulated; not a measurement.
{"formula": "Ga2UCl6", "space_group": "P2_1/c", "property": "magnetic ground state among collinear orders", "method": {"name": "r²SCAN+U (U = 1 eV on uranium)", "program": "dft", "known_error": "On oxides and halides of Ce and uranium we have tested it on only two measured magnets, which are too few to give its error."}, "notes": ["The moments are spins alone, and a site's is that within a sphere whose radius is about 0.4 of its atom's shortest bond.", "The values with spin–orbit coupling rest on a further run, with no atom moved and the spins started along c. All the others leave it out. A small change in an actinide's spin doesn't show that the coupling matters little.", "The moments on uranium are the spins alone, without the orbital moment, which opposes the spin and is usually as large or larger. The real moments on uranium, and their order, may be quite different, or they may vanish.", "In our tests on UO₂, CeO₂ and CeF₃, the gap in r²SCAN+U was about 1 to 3 eV too narrow (against the measured gaps in Chen and Kaltsoyannis, J. Phys. Chem. C 126, 11426, 2022; Lukens et al., Chemical Science, 2023; and Itoh et al., Journal of Luminescence, 2009).", "With spin–orbit coupling a gap in r²SCAN+U is usually too narrow, so it needn't be nearer the real one than the gap without."], "caution": "Some of these results are doubtful; see the notes after them.", "values": {"magnetic_order": "ferromagnetic", "kind_of_order_is_decided_in_this_method": false, "net_moment_μB_per_formula_unit": 2.0, "magnetisation_T": 0.083, "site_moments_μB": {"U": 1.87}, "with_spin_orbit": {"sizes_of_spin_moments_μB": {"U": 1.77}, "net_spin_moment_μB_per_formula_unit": 1.91}, "without_it_on_the_same_k_points": {"sizes_of_spin_moments_μB": {"U": 1.87}, "net_spin_moment_μB_per_formula_unit": 2.0}, "list_of_orders": [{"order": "spins opposed in none of the U–U pairs at 7.10 Å and all at 7.14 Å", "energy_meV_per_magnetic_atom": -3.9}, {"order": "spins opposed in all of the U–U pairs at 7.10 Å and all at 7.14 Å", "energy_meV_per_magnetic_atom": -3.8}, {"order": "parallel spins", "energy_meV_per_magnetic_atom": 0}, {"order": "spins opposed in half of the U–U pairs at 7.10 Å and all at 7.14 Å", "energy_meV_per_magnetic_atom": 0.0}]}, "structure": {"cell": {"a": 7.139, "b": 7.883, "c": 11.807, "beta": 122.04}, "sites": [["Ga", "4e", 0.3186, 0.1052, 0.7926], ["U", "2a", 0, 0, 0], ["Cl", "4e", 0.1065, 0.0454, 0.2471], ["Cl", "4e", 0.2404, 0.7747, 0.5718], ["Cl", "4e", 0.3601, 0.1657, 0.0401]], "relaxed_in": "r²SCAN+U (U = 1 eV on uranium)", "starting_structure": "a calculated one from the Alexandria database"}, "ground_state": {"method": "r²SCAN+U", "program": "dft", "energy_above_hull_meV_per_atom": 131}, "notes_on_the_results": {"notes": ["By their coarse meshes of k-points, the list's energies can be several meV off.", "The crystal's relaxation moved far from the starting structure.", "The magnetic order is undecided, since the lowest states are too close to rank with confidence. One of them has opposed spins and no net moment, and the values are for another.", "This is the lowest state found from 12 collinear starts. The list's distances and energies, per U, are from rougher runs with fewer k-points, on the structure relaxed from parallel spins. With the full k-points, and relaxed only where that promised a gain, the best other state lies within 0.1 meV per U of it. The gap depends on the order: in r²SCAN+U and on the same k-points, another state, with opposed spins and no net moment, has a gap that is 0.06 eV wider. The list leaves out further states, from 0.0 up.", "The electrons with a U may settle in several states, and this is the lowest that a search found in this cell."]}}